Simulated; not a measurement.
{"formula": "Ba3ZnON2", "space_group": "P4/mmm", "property": "relaxed structure and formation energy", "method": {"name": "r²SCAN", "program": "dft", "known_error": "On compounds other than oxides and halides in our tests, it missed measured formation enthalpies by 0.06 eV per atom and volumes by 1.6% on average. Its competing phases and elements may have used any of our builds. Put on one zero, their energies agreed within 0.13 meV per atom in nine of ten, but about one magnetic run in fifty ended in another state."}, "notes": ["A learned potential took the relaxation's first steps, and DFT finished it. No distortion of lower symmetry was looked for, except any that an order of spins or orbitals brings, so the crystal may be unstable against one.", "The hull is built from a list of measured and predicted phases of these elements, in the same method. Most of those were relaxed by a learned potential and then loosely by DFT, which in a few left the potential's cell as it was.", "A label such as Ba1 counts that element's sites, in the structure's order.", "The formation energy is relative to bcc Ba, hcp Zn, O₂ molecules and N₂ molecules.", "Our list of phases has no other structure of this formula, so none was compared."], "caution": "Some of these results are doubtful; see the notes after them.", "structure": {"cell": {"a": 4.107, "c": 9.167}, "sites": [["Ba", "1a", 0, 0, 0], ["Ba", "2h", 0.5, 0.5, 0.2818], ["Zn", "1b", 0, 0, 0.5], ["O", "1c", 0.5, 0.5, 0], ["N", "2g", 0, 0, 0.3011]], "relaxed_in": "r²SCAN", "before_relaxation": {"source": "a calculated one from the Materials Project", "space_group": "P4/mmm", "cell": {"a": 4.15, "c": 9.293}, "sites": [["Ba", "1a", 0, 0, 0], ["Ba", "2h", 0.5, 0.5, 0.2821], ["Zn", "1b", 0, 0, 0.5], ["O", "1c", 0.5, 0.5, 0], ["N", "2g", 0, 0, 0.3005]]}}, "values": {"formation_energy_eV_per_atom": -1.218, "energy_above_hull_meV_per_atom": 9, "cohesive_energy_eV_per_atom": 4.07, "band_gap_eV": 0.67, "gap_is_direct": true, "least_direct_gap_eV": 0.67, "density_g_per_cm3": 5.6, "volume_Å3_per_atom": 22.09, "magnetic_order": "none", "dimensions_of_bonding": 3, "is_polar": false, "nearest_neighbours_Å": {"Zn–N": 1.82, "Ba–O": 2.58, "Ba–N": 2.76}, "neighbours": {"Ba1": "2 N at 2.76 Å and 4 O at 2.90 Å [BaN₂O₄ octahedron]", "Ba2": "1 O at 2.58 Å and 4 N at 2.91 Å [BaON₄ square pyramid]", "Zn": "2 N at 1.82 Å (180° apart)", "O": "6 Ba (2 at 2.58 and 4 at 2.90 Å, the nearest two 180° apart)", "N": "1 Zn at 1.82 Å and 5 Ba (1 at 2.76 and 4 at 2.91 Å)"}, "shortest_distances_of_other_pairs_Å": {"Ba–Zn": 3.53, "Ba–Ba": 3.89}, "lowest_mixture_of_other_formulas": [{"formula": "Ba2ZnN2", "space_group": "I4/mmm", "share_of_atoms": 0.714, "formation_energy_eV_per_atom": -0.614, "structure_is_from": "the Materials Project"}, {"formula": "BaO", "space_group": "Fm-3m", "share_of_atoms": 0.286, "formation_energy_eV_per_atom": -2.759, "structure_is_from": "the Materials Project"}], "energy_above_that_mixture_meV_per_atom": 9}, "notes_on_the_results": {"notes": ["With a gap as narrow as this crystal's, r²SCAN can put the wrong valley lowest, as it does in Ge.", "Through its 4 O and 2 N, Ba1 shares edges with 12 Ba, and corners with 4 Ba (Ba–O–Ba 180°). Through its 1 O and 4 N, Ba2 shares edges with 8 Ba, and corners with 5 Ba (Ba–O/N–Ba 173 to 180°). That count leaves out Zn.", "The relaxed crystal is itself among the listed phases, one from the Materials Project, and the Materials Project or the COD lists a sample in its space group.", "No moments survive from a start with parallel spins.", "The band gap is direct, at A.", "At its size, the gap in r²SCAN is typically 20 to 40% too narrow, by our tests, and can be under half the real one."]}, "run_times": {"relaxation_and_ground_state": ["r²SCAN single point, 2 runs (7 atoms): 9 s (64 k-points, spin-polarised) and 10 s (256 k-points) on 4 vCPUs (AMD EPYC).", "r²SCAN relaxation (7 atoms, 128 k-points, 5 steps): 8 s on 4 vCPUs (AMD EPYC).", "r²SCAN single point with band energies, 3 runs (7 atoms, 144 k-points): from 8 s (bands at 14 k-points) to 15 s (bands at 91 k-points) on 4 vCPUs (AMD EPYC), summing to 31 s.", "Together these used 3.9 vCPU-minutes."]}}